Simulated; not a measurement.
{"property": "capture of carriers at a defect's level", "host": "monoclinic HfO₂", "formula": "HfO2", "space_group": "P2_1/c", "defect": "Sc on a site of Hf next to Sn on a site of Hf", "symbol": "Sc_Hf–Sn_Hf", "level": "(0/-1)", "series": ["Capture at the levels of Sc_Hf–Sn_Hf in monoclinic HfO₂", "Capture at the (0/-1) level of Sc_Hf in monoclinic HfO₂, alone and with a neighbouring defect", "Capture at the (0/-1) level of Sn_Hf in monoclinic HfO₂, alone and with a neighbouring defect"], "method": "Every value is calculated by DFT, and not measured, in our plane-wave PAW DFT code. Each is under its method's name: the screened hybrid HSE06; DD-r²SCAN, which is r²SCAN with a share of 1/ε∞ = 0.22 of unscreened exact exchange; the middle-range hybrid HISS; or plain r²SCAN, whose gap is too narrow. The cell has 144 sites, on r²SCAN's lattice, with one mean-value k-point and smooth cutoffs centred on 510 eV (HSE06 and HISS) and 540 eV (DD-r²SCAN and r²SCAN). Each charge's start came from a search of many sites, shapes and spins in r²SCAN and HSE06, on an earlier build. HSE06 relaxed those starts. To find two states that a downhill path joins, one charge's structure is then given the other charge and relaxed. Each method relaxed both states at those spins, and followed each along the line through the minima, with closed shells kept unpolarised. Lower electronic states were searched for at both minima's structures, and not at the other points. The points take a looser SCF tolerance than the default, which moved a test's energy by under 0.2 meV. Where the carrier leaves its orbital on the defect, the difference of the two curves is extended as a straight line. Levels have Kumagai and Oba's correction (Phys. Rev. B 89, 195205), and count from that method's own band edges. The ions beyond the cell are added, as a second vibration that a point charge displaces, to the relaxation energies, Huang–Rhys factors, light, barriers and cross-sections. Cross-sections follow Alkauskas, Yan and Van de Walle (Phys. Rev. B 90, 075202), on each method's anharmonic curves. All take HSE06's electron–phonon coupling with the bands within 26 meV of the edge, uncorrected for the cell's charge, and a point charge's Sommerfeld factor at HSE06's harmonic mean mass. That analysis is by our own code. There is no spin–orbit coupling, dispersion term, vibrational entropy or narrowing of the gap by vibrations.", "lab_check": {"result": "This kind missed most of the marks that were set before it was compared with measurements. Only its levels passed. The figures are HSE06's, mostly for Si, Ge and GaN, and no gate oxide or silicon nitride was checked.", "levels": "Passed in HSE06 and DD-r²SCAN, and missed in the other two. 55 of 57 were found, and missed by 0.13 eV on average (10% of the gap), and by up to 0.67. DD-r²SCAN's missed by 0.13, HISS's by 0.18 and r²SCAN's by 0.28. Differences within a host missed by 0.14 eV, which is 90% of their mean size, though those over 0.2 eV had the right sign in 93% of pairs. The only three in oxides (Ga₂O₃ and ZnO) were all about 0.4 eV too shallow (34 to 71% of their depth). HSE06's gaps of GaN and AlN are 8% too narrow, and the other hybrids' 5 to 16% too wide. Oxides' gaps may be further off.", "relaxation_energies": "Missed. 20 were too large by 0.17 eV on average (53% of the measured mean), as an offset and not a factor, and the other hybrids' were larger still. In GaN about 0.07 eV of that comes from how the measured ones are defined. Changes within a host were good to 28%, and those over 0.1 eV had the right sign in 96% of pairs. Ten phonon energies were 37% too low, largely as they leave out the ions beyond the cell.", "light": "Missed. All 16 energies were too low, by 0.45 eV on average (17%; DD-r²SCAN's missed by 12% and HISS's by 11%) and by up to 1.3 in ZnO, though changes over 0.2 eV within a host all had the right sign. Ten widths in GaN were within 11% on average, but their order was unreliable.", "cross_sections": "Missed badly. 30 of 44 got a value. The 16 that release under three times their relaxation energy were off by a median factor of 10, and by up to 10⁵. The other 14 were off by a median factor of about 6,000, and by up to 10¹⁰ or more, nearly all too low, as were all 7 at attractive centres.", "barriers": "Missed. The cross-sections' own had a value for only 11, which missed by 0.02 eV on average, or as much as their size. Of the 16 classical barriers on the curves, 8 were under 0.1 eV, and the rest were 0.12 to 2.3 eV. So a high barrier or a small cross-section here doesn't show that the real capture is slow."}, "known_error": "A random sample, of 69 levels of 25 defects, was repeated in HSE06 in a cell about twice as large, at one k-point. In gaps over 2 eV the levels moved by 0.3% of the gap on average, the relaxation energies by 1.5% of their mean and the barriers by 5% of theirs. In narrower gaps those were 1.3%, 7% and 27%, the last mostly in a few cases. Cross-sections typically moved under twofold, but at worst by over 10⁵ (in Ge). By the later, fuller set of those repeats, about one in nine distances between the minima, and one in seven Huang–Rhys factors, moved by 10% or more. Searching 26 crossings in all coordinates changed their barriers by about 20% of their mean, and lowered 5 by over 0.1 eV. In a small cell, VASP's HSE06 repeated 172 sums of the two relaxation energies to 0.3% of their mean in the wider gaps, and to 0.5% in the narrower. In one more it ended in another electronic state, and was 55% higher. A barrier that rests on an extended curve is rough. Searching 61 defects again, with three times the random moves, found a lower state at 7 of their 183 stable charges (4%).", "definitions": "Q is the mass-weighted distance along the straight line from the higher charge's minimum (x = 0) to the lower's (x = 1). A charge's relaxation energy is its energy at the other's structure above its own minimum. Its phonon energy is from the cell's curvature along Q about that minimum, and its Huang–Rhys factor counts the phonons in its relaxation. A barrier on the curves is the least classical energy at which the two states meet, with the carrier at its band's edge. Tunnelling or a crossing off the line can make a real activation energy far lower, and a repulsive centre's field adds to it. Marcus's is (released − λ)²/4λ, for the mean relaxation energy λ, where the two are within twofold. A capture is inverted if it releases more than the final charge's relaxation energy. Light's energies are vertical ones, between the level and that band's edge. They're given where they lie in the gap and both charges keep the carrier on the defect, and don't show that it glows. A width is at half height, for a Gaussian. It takes one vibration along the line for all those in the cell, and so is narrower than they would give wherever soft and stiff ones both take part. A cross-section is for direct capture by many phonons alone, into one final structure, and is the coefficient over √(3kT/m), with the density-of-states mass. It leaves out capture through excited or hydrogen-like states, other vibrations, Auger capture and light, so a real one can be far larger. The carrier is taken to be in its band, though many oxides trap holes by themselves. A host's atom between the sites, with an empty site beside it, has sometimes just swung aside by about 1 Å, with its bonds whole. A small v is a vacancy.", "notes_with_values_in_HSE06_unless_they_name_another_method": ["In this host HSE06 traps a hole with no defect, about 0.11 eV from its band's edge. So a defect binds one only by as much as its level is deeper than that."], "band_gap_eV": {"HSE06": 5.72, "DD-r²SCAN": 6.58, "HISS": 6.58, "r²SCAN": 4.59}, "level_above_valence_band_eV": {"HSE06": 0.57, "DD-r²SCAN": 1.06, "HISS": 1.11}, "distance_between_the_minima_u½Å": {"HSE06": 2.98, "DD-r²SCAN": 3.12, "HISS": 3.22}, "longest_move_of_an_atom_Å": {"HSE06": 0.15, "DD-r²SCAN": 0.16, "HISS": 0.17}, "part_of_each_relaxation_energy_from_ions_beyond_the_cell_eV": 0.28, "states": [{"charge": 0, "net_spin_μB": 1, "structure_in_HSE06": "One Sc lies on a 7-fold site of Hf, with 7 O at 2.04 to 2.34 Å. One Sn lies on a 7-fold site of Hf, with 7 O at 2.03 to 2.42 Å. Those two atoms are 3.88 Å apart.", "relaxation_is_a_rough_one_from_an_extended_curve_in": "HSE06, DD-r²SCAN and HISS", "relaxation_energy_eV": {"HSE06": 1.04, "DD-r²SCAN": 1.11, "HISS": 1.37}, "phonon_energy_meV": {"HSE06": 28, "DD-r²SCAN": 29, "HISS": 30}, "Huang_Rhys_factor": {"HSE06": 31.0, "DD-r²SCAN": 32.0, "HISS": 39.0}}, {"charge": -1, "net_spin_μB": 0, "structure_in_HSE06": "One Sc lies on a 7-fold site of Hf, with 7 O at 2.05 to 2.34 Å. One Sn lies on a 7-fold site of Hf, with 7 O at 2.02 to 2.42 Å. Those two atoms are 4.00 Å apart.", "relaxation_energy_eV": {"HSE06": 1.29, "DD-r²SCAN": 1.38, "HISS": 1.48}, "phonon_energy_meV": {"HSE06": 32, "DD-r²SCAN": 32, "HISS": 32}, "Huang_Rhys_factor": {"HSE06": 35.0, "DD-r²SCAN": 38.0, "HISS": 40.0}}], "electron_capture": {"reaction": "Sc_Hf–Sn_Hf(0) + e⁻ → Sc_Hf–Sn_Hf(-1)", "centre": "neutral", "energy_released_eV": {"HSE06": 5.15, "DD-r²SCAN": 5.52, "HISS": 5.47}, "barrier_on_the_curves_eV": {"HSE06": "over 2.5", "DD-r²SCAN": "over 2.5", "HISS": "over 2.5"}, "Marcus's_barrier_eV": {"HSE06": "over 2.5", "DD-r²SCAN": "over 2.5", "HISS": "over 2.5"}, "emitted_light_eV": {"HSE06": 3.86, "DD-r²SCAN": 4.13, "HISS": 3.99}, "its_width_at_0_K_eV": {"HSE06": 0.55, "DD-r²SCAN": 0.56, "HISS": 0.57}, "doubts_on_the_cross_section": "In HSE06 the capture releases over three times its relaxation energy, where one vibration gives far too little, and other routes usually take over.", "direct_multiphonon_cross_section_at_300_K_cm²": {"HSE06": "under 1e-24", "DD-r²SCAN": "under 1e-24", "HISS": "under 1e-24"}, "in_HSE06": {"coupling_eV_per_u½Å": 0.0069, "coupling_taken_at": "Sc_Hf–Sn_Hf(0)", "Sommerfeld_factor_at_300_K": 1.0}}, "hole_capture": {"reaction": "Sc_Hf–Sn_Hf(-1) + h⁺ → Sc_Hf–Sn_Hf(0)", "centre": "attractive", "energy_released_eV": {"HSE06": 0.57, "DD-r²SCAN": 1.06, "HISS": 1.11}, "barrier_rests_on_an_extended_curve_in": "HSE06, DD-r²SCAN and HISS", "barrier_on_the_curves_eV": {"HSE06": 0.06, "DD-r²SCAN": 0.0, "HISS": 0.01}, "Marcus's_barrier_eV": {"HSE06": 0.08, "DD-r²SCAN": 0.01, "HISS": 0.02}, "absorbed_light_that_frees_the_carrier_eV": {"HSE06": 1.86, "DD-r²SCAN": 2.45, "HISS": 2.59}, "doubts_on_the_cross_section": "A value over 1.4e-14 cm² passes what s-wave scattering allows at 300 K, so it only shows that the capture is very fast.", "direct_multiphonon_cross_section_at_300_K_cm²": {"HSE06": 2.9e-13, "DD-r²SCAN": 2.8e-12, "HISS": 1.5e-12}, "its_range_among_the_hybrids_in_decades": 1.0, "in_HSE06": {"coupling_eV_per_u½Å": 0.07, "coupling_taken_at": "Sc_Hf–Sn_Hf(0)", "Sommerfeld_factor_at_300_K": 15.0, "coefficient_at_300_K_cm³_per_s": 1.9e-06, "cross_section_cm²": {"150 K": 3.4e-13, "450 K": 2.6e-13}, "its_activation_energy_near_300_K_eV": 0.0}}, "agreement_between_methods": {"the_level_lies": {"in the gap's lower half": "HSE06, DD-r²SCAN and HISS"}, "the_lower_barrier_on_the_curves_is": {"the hole's": "HSE06, DD-r²SCAN and HISS"}, "the_electron's_capture_is": {"inverted": "HSE06, DD-r²SCAN and HISS"}, "the_hole's_capture_is": {"not inverted": "HSE06, DD-r²SCAN and HISS"}, "range_of_λ_among_the_hybrids_as_percent_of_its_mean": 21}, "atoms_in_HSE06": {"orbital_that_takes_the_carrier": "By Löwdin's projections at x = 0.5 and one k-point, which can make like atoms differ, it has 57% on O10 (mostly p), 7% on O13 (mostly p), 6% on O14 (mostly p) and 5% on O2 (mostly p), and 6% on the half of the atoms that is furthest from the defect.", "bonds_and_near_distances_that_change_most_Å_from_0_to_-1": ["O4–Sc1 2.190 → 2.342", "Hf1–O10 2.235 → 2.097", "O10–Sc1 2.188 → 2.052", "Hf2–O10 2.149 → 2.019", "Hf2–O15 2.178 → 2.276", "Hf2–O16 2.086 → 2.180"], "columns": "atom | place at x = 0, in Å from the defect's middle | move to x = 1, in Å | moments at x = 0 and 1, in μB | Bader charges likewise", "nearest_atoms": ["Sc1 | 0.18 1.43 -1.30 | 0.09 0.11 -0.05 | 0.00 0.00 | 2.18 2.18", "Sn1 | -0.18 -1.43 1.30 | 0.01 0.00 -0.01 | 0.00 0.00 | 2.62 2.62", "O1 | 1.54 -0.36 1.54 | 0.01 -0.01 0.01 | 0.00 0.00 | -1.35 -1.35", "O2 | 1.97 0.48 -1.10 | 0.01 -0.03 0.03 | 0.03 0.00 | -1.34 -1.35", "O3 | 0.94 -2.95 0.52 | 0.01 0.00 0.00 | 0.00 0.00 | -1.35 -1.35", "O4 | -0.88 -0.09 -0.12 | 0.00 -0.01 0.00 | 0.00 0.00 | -1.37 -1.37", "O5 | 0.56 -2.12 3.15 | 0.00 0.00 0.00 | 0.00 0.00 | -1.35 -1.36", "O6 | -1.74 -2.56 2.19 | 0.01 0.00 -0.01 | 0.00 0.00 | -1.39 -1.39", "O7 | -0.46 0.05 -2.78 | 0.02 0.02 -0.01 | 0.00 0.00 | -1.41 -1.41", "O8 | 0.99 2.24 0.49 | -0.01 -0.03 0.05 | 0.03 0.00 | -1.34 -1.35", "O9 | -1.37 2.65 -0.36 | 0.01 0.01 0.00 | 0.00 0.00 | -1.41 -1.41", "O10 | 1.48 3.00 -2.09 | -0.07 0.07 -0.01 | 0.77 0.00 | -0.85 -1.36", "O11 | -1.27 0.08 2.45 | 0.01 0.01 0.00 | 0.00 0.00 | -1.39 -1.39", "O12 | -0.88 2.62 -3.02 | -0.05 0.00 -0.01 | 0.00 0.00 | -1.41 -1.41", "Hf1 | 0.63 3.75 -4.02 | 0.03 -0.05 0.06 | 0.00 0.00 | 2.77 2.77", "O13 | 1.83 2.22 -4.64 | 0.01 -0.01 -0.07 | 0.06 0.00 | -1.34 -1.36", "Hf2 | 3.24 4.19 -1.81 | -0.14 -0.06 -0.01 | 0.01 0.00 | 2.76 2.76", "O14 | 1.92 5.56 -1.08 | 0.03 0.10 -0.01 | 0.04 0.00 | -1.34 -1.36", "O15 | 4.28 5.20 -0.18 | -0.02 -0.02 0.01 | 0.00 0.00 | -1.41 -1.41", "O16 | 4.73 5.28 -2.79 | -0.03 -0.02 0.00 | 0.00 0.00 | -1.40 -1.41"]}, "curves_in_HSE06": {"columns": "x | Q in u½Å | the cell's energy in eV above its own minimum, of Sc_Hf–Sn_Hf(0) | of Sc_Hf–Sn_Hf(-1). Brackets mark a point that the curve leaves out, as one charge's electrons are changing their state there or before it, and a dash one that wasn't obtained.", "points": ["-1.70 | -5.06 | 2.605 | 6.732", "-1.25 | -3.74 | 1.404 | 4.778", "-0.83 | -2.48 | 0.606 | 3.208", "-0.43 | -1.27 | 0.156 | 1.985", "0.00 | 0.00 | 0.000 | 1.001", "0.25 | 0.75 | 0.050 | 0.572", "0.50 | 1.49 | 0.184 | 0.258", "0.75 | 2.24 | (0.344) | 0.066", "1.00 | 2.98 | (0.421) | 0.000", "1.37 | 4.07 | (0.577) | 0.148", "1.73 | 5.16 | (1.019) | 0.612", "2.10 | 6.24 | (1.792) | 1.413", "2.46 | 7.35 | – | 2.615"]}, "host_crystal": {"primitive_cell_Å": ["5.1136 0.0000 -0.0068", "0.0000 5.1816 0.0000", "-0.8647 0.0000 5.2237"], "supercell_matrix": [[-1, 2, -1], [1, 2, 1], [2, -1, -1]], "nearest_image_Å": 12.4, "means_over_directions_in_r²SCAN": {"optical_permittivity": 4.55, "static_permittivity": 17.6, "mean_longitudinal_optical_phonon_meV": 83}, "masses_of_one_band_and_valley_in_HSE06": {"electron": {"density_of_states": 1.6, "harmonic_mean": 1.3}, "hole": {"density_of_states": 3.1, "harmonic_mean": 2.7}}}, "notes_on_the_results": {"notes_with_values_in_HSE06_unless_they_name_another_method": ["In r²SCAN a carrier spread over the cell on relaxing, so there are no values."]}, "run_times": ["HSE06 relaxation and search for lower electronic states in our DFT code, 3 runs (144 atoms): 29 to 36 s each on one H100.", "HSE06 in our DFT code: both charges' relaxations, the points of both curves, and the searches for lower electronic states (144 atoms): 253 s on one H100.", "HSE06 relaxation of the perfect supercell, and band edges in the primitive cell, in our DFT code (144 atoms): 19 s on one H200.", "HSE06 electron–phonon couplings with the band edges in our DFT code (144 atoms): 137 s on one H100.", "DD-r²SCAN in our DFT code: both charges' relaxations, the points of both curves, and the searches for lower electronic states (144 atoms): 300 s on one H100.", "DD-r²SCAN relaxation of the perfect supercell, and band edges in the primitive cell, in our DFT code (144 atoms): 17 s on one H200.", "HISS in our DFT code: both charges' relaxations, the points of both curves, and the searches for lower electronic states (144 atoms): 347 s on one H100.", "HISS relaxation of the perfect supercell, and band edges in the primitive cell, in our DFT code (144 atoms): 49 s on one H200.", "r²SCAN in our DFT code: both charges' relaxations, the points of both curves, and the searches for lower electronic states (144 atoms): 1,217 s on 32 vCPUs (AMD EPYC 9755).", "r²SCAN relaxation of the perfect supercell, and band edges in the primitive cell, in our DFT code (144 atoms): 20 s on 32 vCPUs (AMD EPYC)."]}